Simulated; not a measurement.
{"formula": "ScAu5Zn6", "space_group": "Immm", "property": "plasma frequency and Fermi velocity", "method": {"name": "r²SCAN", "program": "The DFT code and BoltzTraP2 26.3.1", "known_error": "In our tests on 28 metals, its plasma frequencies missed the measured ones by 13% in the median and were mostly too high, most of all in the magnets Fe and FeSn, at 1.7 and 2.6 times the measured."}, "notes": ["BoltzTraP2 interpolated the bands from 1272 irreducible k-points. The sums over the Fermi surface are at 300 K, without spin–orbit coupling. The plasma frequency is Drude's, unscreened. All electrons are taken to have one mean free path λ, which isn't calculated. Correlations that make electrons heavier are left out."], "structure": {"cell": {"a": 4.308, "b": 7.252, "c": 12.363}, "sites": [["Sc", "2a", 0, 0, 0], ["Au", "2d", 0.5, 0, 0.5], ["Au", "4i", 0, 0, 0.3105], ["Au", "4j", 0.5, 0, 0.1478], ["Zn", "4h", 0, 0.2191, 0.5], ["Zn", "8l", 0, 0.2772, 0.1707]], "relaxed_in": "r²SCAN", "starting_structure": "a calculated one from the Alexandria database"}, "values": {"plasma_frequency_eV": 4.68, "rms_fermi_velocity_1e5_m_per_s": 6.98, "resistivity_times_mean_free_path_1e-16_ohm_m2": 17.0, "lowest_plasma_frequency_eV": 4.15, "highest_plasma_frequency_eV": 5.25, "resistivity_times_mean_free_path_along_best_axis_1e-16_ohm_m2": 14.8, "resistivity_times_mean_free_path_along_worst_axis_1e-16_ohm_m2": 20.7}, "ground_state": {"method": "r²SCAN", "program": "dft", "energy_above_hull_meV_per_atom": 66, "magnetic_order": "none"}, "notes_on_the_results": {"notes": ["The plasma frequency is 5.25 eV along a, 4.58 along c and 4.15 along b, with a root mean square of 4.68. On their own k-mesh, these sums have 0.28 states per eV and atom at the Fermi level.", "The resistivity times λ is 14.8 × 10⁻¹⁶ Ω m² along a, 16.4 along c and 20.7 along b, with a harmonic mean of 17.0."]}, "run_times": {"this_property": ["r²SCAN single point with band energies, 8 runs (12 atoms, 240 k-points): from 10 s (bands at 77 k-points) to 43 s (bands at 320 k-points) on 16 vCPUs, summing to 2.8 min.", "BoltzTraP2, band interpolation and Boltzmann transport, 4 runs (12 atoms, 6 bands): from 10 s (77 irreducible k-points) to 16 s (1,272 irreducible k-points) on 4 vCPUs (AMD EPYC), summing to 52 s.", "Together these used 49 vCPU-minutes."]}}